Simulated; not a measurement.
{"title": "A matched pair for the selective deposition of HfO₂: Hf(NMe₂)₄, with BuSH as the inhibitor, on W(110) and on InGaZnO₄", "precursor": "Hf(NMe₂)₄ [tetrakis(dimethylamido)hafnium]", "inhibitor": "BuSH [butanethiol]", "co-reactant": "H₂O [water]", "series": ["Selective deposition: Hf(NMe₂)₄ [tetrakis(dimethylamido)hafnium], after BuSH [butanethiol], on two surfaces. The first is bare W(110), and the second is each member in turn"], "method": "Plane-wave PAW DFT, on periodic slabs. Learned potentials quenched any glass and proposed the poses and paths, and r²SCAN+rVV10 refined the lowest, so it gives the structures, bond lengths and charges. The other functionals' energies are single points on those structures, with hybrids only where the slab has a gap. A lower pose or path may exist, and only a few sorts of first reaction were searched. On a layer those were up to three sorts at what is left of the surface, and one attack on the inhibitor.", "known_errors": "Such calculations failed our test of whether they predict a measured selectivity. A kinetic rule, which we fixed beforehand, turned their energies into a call of growth on one surface, on the other, or with no selectivity. It was right for 22 of 50 published cases (44%), where always saying “no selectivity” is right for 25. Of the 25 selective cases it got 6 and had 3 backwards, and it called 9 of the other 25 selective. Where all the functionals agreed it was right for 19 of 38. On 24 further cases it got 11, as does that same guess. This tests the slabs, the energies and that rule together, and says nothing of any one energy's accuracy. The simpler comparisons of rates that are given here weren't tested themselves, and neither they nor the methods' agreement should be read as a forecast of whether or where a film grows. Each surface is one small, ideal patch, which is taken to stay as it is. A rate is that of the most reactive site that was found, however scarce, so a face with few such sites can seem as reactive as one with many. Steps, grain boundaries, dirt, later reactions, the precursor's decomposition in the gas and the growth of nuclei are left out, so a ratio of first steps' rates isn't a film's selectivity. This method's transition states missed our check against measurements: r²SCAN+rVV10 put 18 of 19, mostly of small molecules on silicon and metals, lower against the gas than experiments do, and was off by 0.38 eV on average (76% of their mean size, or 3.7 decades in a rate at 250 °C), and rev-vdW-DF2 by 0.30 eV (59%). A second check judged r²SCAN+rVV10's mean errors by pass marks that we fixed beforehand. Its measurements are mostly of small molecules, and its desorptions mostly of weakly bound ones, near 200 K. The 55 free-energy barriers to desorption from metals were 22% off, mostly too high, which passes, but is no better than guessing one value for all (rev-vdW-DF2 was 30% off, mostly too low, and misses). Without Au and Ag r²SCAN+rVV10's error is 32%, which would miss. The 31 on bare oxides and graphite were 18% off, which passes (rev-vdW-DF2 was 29% off, and misses). The 20 prefactors of desorption were 1.5 decades off, mostly too high, which only just passes, but is no better than guessing one value for all. The 16 free-energy barriers to a first reaction on metals were 26% off, mostly too low, which misses (rev-vdW-DF2 was 26% off, mostly too low, and misses). The 14 free-energy barriers to a layer's decomposition on metals were 51% off, mostly too high, which misses, and is no better than guessing one value for all (rev-vdW-DF2 was 50% off, and misses). The worst was four times too high, in a perfect layer that left its fragments no free site, and 3 more layers gave no value. The 10 chances that a precursor reacts at a collision were 4.2 decades off, too high in 8, which misses, and is no better than guessing one value for all (rev-vdW-DF2 was 4.0 decades off, too high in 8, and misses). About half of those references are our estimates from the dose that saturates a face, whereas the calculation is for its best site. The 12 chances that H₂ or CH₄ reacts at a collision with a metal were 1.6 decades off, too high in 12, which passes (rev-vdW-DF2 was 1.0 decades off, too high in 10, and passes). The 43 full layers' densities were 27% off, which misses. On metals the outcome was right for 42 of 43 molecules that react on heating, and 18 of 27 that leave whole, which misses. Another 5 of its slowest cases hadn't ended. No rate was checked for a precursor of Mo, Ru or Hf, on a native oxide, or for any precursor on a layer. The InGaZnO₄ slab isn't in its lowest form. The values here count from the slab as it was prepared, unless they say otherwise.", "definitions": "Energies are electronic ones, in eV, with no zero-point term. A binding energy, a top and a reaction energy count from the surface and the molecule apart, and are negative where they lie lower. A reaction's top is its highest saddle, or what stands in for one, and its products may lie higher still. Its barrier is that top above the whole molecule's bound state, as it's given. No barrier was searched between that state and the gas or a path's start, so the desorption barrier is taken as the binding's size. A reaction's values are those of the site where its path was followed, and its product may lie lower at another. A table of the fastest reaction's rates takes each method's own fastest at each temperature. But on a layer each reaction's way in from the gas was followed too, and gives the top where it's the harder step. A layer's loss counts from the intact layer, with any co-reactant apart. It's that of one of the better-held molecules, so a weaker one may go sooner, and the last ones later. A method that has no value for it is given r²SCAN+rVV10's in the fates. Those and the uptakes are a freshly dosed layer's, before any co-reactant. A star marks what is bound to the surface, and ·H a molecule or ligand that has taken up a hydrogen.", "rates": {"about": "Rates are by transition-state theory, from each named method's energies on r²SCAN+rVV10's structures, with a value for each temperature. The spread is the range of the methods' logarithms. rev-vdW-DF2 and optB88-vdW are close kin, so their agreement shows little. Gases are ideal, with their translation, rigid rotation, symmetry number and spin. Calculated vibrations are r²SCAN+rVV10's harmonic ones, of the whole molecule and of the surface's light atoms that it engages. A small imaginary one counts as real, and any under 50 cm⁻¹ is raised to that. Estimated vibrations come from a rule of ours, which turns a gas's rigid motions into soft vibrations and is fitted to calculated ones, so their prefactors are only typical ones. On 919 calculated states, most of them outside that fit, it misses the free energy's thermal part by 12% on average (about 13-fold in a rate at 280 °C), and by far more with bulky ligands, so it's shifted to match a like calculated state where there is one. For a bulky precursor that is bonded or reacting on an insulator's layer, that shift instead comes from fits of ours to how tightly its structure is held, made on about 4,000 calculated states. With each face left out in turn, they miss those states' thermal part by 5% on average (about threefold in a rate at 250 °C). They're less sure in the most crowded states, and at a top that is no saddle. On a conductor's layer the same fits are used, and are less sure, since they were made on insulators. They're corrected there by half of their mean miss on the clean face, for that precursor or else for others. Every site is taken to cover 0.2 nm², to match the calculated one, to ignore its neighbours and to trap each molecule that strikes it while it's empty. Desorption follows from that by detailed balance. “At once” marks a constant over kT/h, about 10¹³ s⁻¹, where this theory fails and no spread is given. A reaction's rate is how fast an unreacted site is converted for good, if that were its only reaction. A product can fall back until its by-product leaves, or until a further step uses it up, which is assumed to take a second. Only the time that a site spends unreacted is counted, so a rate can exceed that step's. A reaction with no barrier, whose product lies below the bound molecule, is taken straight from the gas, with no wait as that molecule, so its rate is an upper limit. A layer's group that leaves as a molecule counts as lost only once it's in the gas. An H atom that splits off an arriving molecule on a metal is assumed not to return. The rate includes the wait for a molecule, so it can't exceed the collisions, and methods that all reach that limit may still differ on the barrier. Tunnelling, other conformers and a weakly bound molecule's free gliding are left out, so the spread isn't the whole error. These are single steps on an ideal face, and not rates of growth.", "celsius": [150, 250, 350], "pressures_Pa": {"precursor": 10, "inhibitor": 100, "co-reactant": 100}}, "surfaces": {"W(110)": {"is": "bare W(110)", "work_function_eV": {"r²SCAN+rVV10": 4.99}}, "InGaZnO₄": {"is": "amorphous InGaZnO₄ with 6.9 OH per nm²", "note": "This is one patch of 1.2 nm² of one glass, whose sites differ from each other and from other patches'.", "slab's_band_edges_from_the_vacuum_eV": {"r²SCAN+rVV10": {"highest_filled": -5.87, "lowest_empty": -3.96}, "HSE06-D3(BJ)": {"highest_filled": -6.7, "lowest_empty": -3.64}}}}, "precursor_on_the_clean_surfaces": {"W(110)": {"cell": "1.13 nm², 64 atoms before the gas, 3×3 k-points and 510 eV", "whole_molecule": {"held_by": "3 bonds between its Hf and the face's W and 3 bonds between its N and the face's W", "shortest_distances_Å": {"its Hf to the face's W": 2.97, "its N to the face's W": 2.3}, "its_most_stretched_bond": "Hf–N, by 7%", "bader_charge_of_the_bound_molecule_e": -0.37, "binding_energy_eV": {"r²SCAN+rVV10": -4.02, "rev-vdW-DF2": -3.41, "optB88-vdW": -3.36, "spread": "0.66 eV (16%)"}, "vibrations": "calculated", "desorption": {"log10_prefactor_per_second_at_250_C": 23.8, "log10_rate_constant_per_second": {"r²SCAN+rVV10": [-23.7, -14.6, -8.5], "rev-vdW-DF2": [-16.6, -8.8, -3.6], "optB88-vdW": [-15.9, -8.3, -3.2], "spread": [7.8, 6.3, 5.3]}}}, "fastest_reaction_by_r²SCAN+rVV10_at_250_C": {"equation": "Hf(NMe₂)₄ → C₈H₂₃HfN₄* + H*, by C–H scission", "sort": "scission of one of its C–H bonds", "lengths_at_its_top_Å": {"C–H, parting": 1.48}, "bader_charge_of_the_gas's_atoms_at_its_end_e": -1.24, "reaction_energy_eV": {"r²SCAN+rVV10": -4.89, "rev-vdW-DF2": -4.13, "optB88-vdW": -3.96, "spread": "0.93 eV (19%)"}, "vibrations": "calculated", "log10_prefactor_per_second_at_250_C": 13.2}, "other_reactions": [{"equation": "Hf(NMe₂)₄ → Hf(NMe₂)₃* + NMe₂*", "doubts": ["Some of these results are doubtful; see the notes after them."], "r²SCAN+rVV10": {"reaction_energy_eV": -4.24}, "notes_on_the_results": {"doubts": ["At 250 °C its product mostly falls back.", "One of its bonds parts where no saddle was located, so its saddle is that of another stage."]}}]}, "InGaZnO₄": {"cell": "1.16 nm², 105 atoms before the gas, 1×1 k-points and 540 eV", "doubts": ["Some of these results are doubtful; see the notes after them."], "whole_molecule": {"held_by": "1 bond between its Hf and the face's O, 1 bond between its N and the face's Ga and 1 hydrogen bond between its N and the face's H", "shortest_distances_Å": {"its Hf to the face's O": 2.17, "its N to the face's Ga": 2.0, "its N to the face's H": 1.59}, "its_most_stretched_bond": "Hf–N, by 10%", "bader_charge_of_the_bound_molecule_e": 0.21, "binding_energy_eV": {"r²SCAN+rVV10": -2.8, "rev-vdW-DF2": -2.37, "optB88-vdW": -2.82, "HSE06-D3(BJ)": -2.73, "ωB97M-V": -2.78, "spread": "0.45 eV (16%)"}, "vibrations": "calculated", "desorption": {"log10_prefactor_per_second_at_250_C": 23.0, "log10_rate_constant_per_second": {"r²SCAN+rVV10": [-9.2, -3.1, 1.1], "rev-vdW-DF2": [-4.2, 1.0, 4.5], "optB88-vdW": [-9.6, -3.3, 0.9], "HSE06-D3(BJ)": [-8.4, -2.4, 1.7], "ωB97M-V": [-9.1, -2.9, 1.2], "spread": [5.4, 4.3, 3.6]}}}, "fastest_reaction_by_r²SCAN+rVV10_at_250_C": {"equation": "O–H* + Hf(NMe₂)₄ → O–Hf(NMe₂)₃* + HNMe₂", "doubts": ["Its top is the highest structure on the lowest way through all that DFT's search calculated, and may be no true saddle.", "Some of these results are doubtful; see the notes after them."], "sort": "exchange of its NMe₂ with the face's O–H", "lengths_at_its_top_Å": {"O–H, parting": 1.1, "H–N, forming": 1.46, "Hf–O, forming": 2.17}, "desorption_barrier_of_the_by_product_eV": {"r²SCAN+rVV10": 0.28, "rev-vdW-DF2": 0.19, "optB88-vdW": 0.25, "HSE06-D3(BJ)": 0.23, "spread": "0.09 eV (32%)"}, "vibrations": "calculated", "log10_prefactor_per_second_at_250_C": 12.4, "notes_on_the_results": {"doubts": ["An approximate top stands in for its transition state, so its rate is rough."]}}, "other_reactions": [{"equation": "Hf(NMe₂)₄ → Hf(NMe₂)₃* + NMe₂*", "doubts": ["Some of these results are doubtful; see the notes after them."], "r²SCAN+rVV10": {"reaction_energy_eV": -1.89}, "notes_on_the_results": {"doubts": ["At 250 °C its product mostly falls back.", "Its saddle is very loose, or another motion's.", "On its path the molecule comes near its periodic image, so the values include that contact."]}}], "notes_on_the_results": {"doubts": ["The search for poses also met a reacted state (Hf(NMe₂)₄ → HfC₈H₂₄N₄(H)*, with what it took from the face in brackets) at about -3.7 eV in r²SCAN+rVV10, below the bound molecule and every product on the surface that is given. No path to it is given, so the molecule may be held more firmly than these values and rates suggest."]}}}, "inhibitor_on_the_clean_surfaces": {"W(110)": {"cell": "1.13 nm², 64 atoms before the gas, 3×3 k-points and 510 eV", "whole_molecule": {"held_by": "2 bonds between its S and the face's W", "shortest_distances_Å": {"its S to the face's W": 2.42}, "bader_charge_of_the_bound_molecule_e": -0.22, "binding_energy_eV": {"r²SCAN+rVV10": -2.16, "rev-vdW-DF2": -1.87, "optB88-vdW": -1.83, "spread": "0.33 eV (15%)"}, "vibrations": "calculated", "desorption": {"log10_prefactor_per_second_at_250_C": 18.3, "log10_rate_constant_per_second": {"r²SCAN+rVV10": [-6.5, -1.8, 1.4], "rev-vdW-DF2": [-3.0, 1.1, 3.8], "optB88-vdW": [-2.5, 1.5, 4.2], "spread": [4.0, 3.3, 2.8]}}}, "fastest_reaction_by_r²SCAN+rVV10_at_250_C": {"equation": "BuSH → SBu* + H*, by S–H scission", "doubts": ["Some of these results are doubtful; see the notes after them."], "sort": "scission of its S–H bond", "bader_charge_of_the_gas's_atoms_at_its_end_e": -1.09, "reaction_energy_eV": {"r²SCAN+rVV10": -3.86, "rev-vdW-DF2": -3.41, "optB88-vdW": -3.32, "spread": "0.54 eV (14%)"}, "vibrations": "calculated", "notes_on_the_results": {"doubts": ["No barrier was found on the path to its product, so its rate is an upper limit."]}}, "other_reactions": [{"equation": "BuSH → C₄H₉* + S* + H*, in which further bonds part too", "doubts": ["Some of these results are doubtful; see the notes after them."], "r²SCAN+rVV10": {"reaction_energy_eV": -5.55}, "notes_on_the_results": {"doubts": ["Bonds other than its own changed too, and the energies include that.", "A path with a saddle 0.62 eV lower was passed over, for its poorer product or its other stages.", "Its reaction energy is that of a lower form of the product, to which no way was calculated."]}}]}, "InGaZnO₄": {"cell": "1.16 nm², 105 atoms before the gas, 1×1 k-points and 540 eV", "whole_molecule": {"held_by": "1 bond between its S and the face's Ga and 1 hydrogen bond between its H and the face's O", "shortest_distances_Å": {"its S to the face's Ga": 2.69, "its H to the face's O": 1.97}, "bader_charge_of_the_bound_molecule_e": 0.09, "binding_energy_eV": {"r²SCAN+rVV10": -1.01, "rev-vdW-DF2": -0.83, "optB88-vdW": -1.04, "HSE06-D3(BJ)": -0.98, "ωB97M-V": -0.94, "spread": "0.21 eV (21%)"}, "vibrations": "calculated", "desorption": {"log10_prefactor_per_second_at_250_C": 18.0, "log10_rate_constant_per_second": {"r²SCAN+rVV10": [7.3, 9.4, 10.7], "rev-vdW-DF2": [9.3, 11.0, 12.1], "optB88-vdW": [6.9, 9.1, 10.5], "HSE06-D3(BJ)": [7.6, 9.6, 11.0], "ωB97M-V": [8.0, 10.0, 11.2], "spread": [2.4, 1.9, 1.6]}}}, "fastest_reaction_by_r²SCAN+rVV10_at_250_C": {"equation": "OH* + BuSH → SBu* + H₂O", "sort": "condensation of its S–H with the face's O–H group", "lengths_at_its_top_Å": {"S–H, parting": 1.7, "H–O, forming": 1.18, "Ga–S, forming": 2.49}, "desorption_barrier_of_the_by_product_eV": {"r²SCAN+rVV10": 0.36, "rev-vdW-DF2": 0.14, "optB88-vdW": 0.14, "HSE06-D3(BJ)": 0.22, "ωB97M-V": 0.28, "spread": "0.22 eV (61%)"}, "vibrations": "calculated", "log10_prefactor_per_second_at_250_C": 12.6}, "other_reactions": [{"equation": "BuSH → SBu* + H*, by S–H scission", "r²SCAN+rVV10": {"reaction_energy_eV": -1.76}, "notes_on_the_results": {"doubts": ["A path with a saddle 0.31 eV lower was passed over, for its poorer product or its other stages."]}}]}}, "inhibitor_layers": {"W(110)": {"form": "a layer of C₄H₉S from BuSH, held by S–W bonds (BuSH → C₄H₉S* + ½ H₂)", "molecules_in_the_cell": 9, "molecules_per_nm2": 6.1, "height_Å": 8.1, "bonds_to_the_face": {"S–W": {"for_each_molecule": 2.9, "mean_Å": 2.48}}, "share_of_the_face_hidden_from_above": 0.99, "widest_opening_from_above_Å": 0.4, "widest_opening_with_one_missing_Å": 3.0, "energy_of_adding_the_first_eV": {"r²SCAN+rVV10": -2.84, "rev-vdW-DF2": -2.58, "optB88-vdW": -2.56, "spread": "0.28 eV (10%)"}, "loss_by_heat": {"equation": "C₄H₉S* → C₄H₉* + S*", "doubts": ["Some of these results are doubtful; see the notes after them."], "vibrations": "calculated and estimated", "notes_on_the_results": {"doubts": ["By r²SCAN+rVV10 at 250 °C its product mostly falls back, so its rate of crossing is an upper limit on its decomposing by this path.", "In C₄H₉S* → C₄H₉* + S* nothing was followed to the gas. Its products were reached by no joined path, and may still lie far above their lowest places. So the molecule may decompose nearly as fast as it crosses that top.", "Its reaction energy is that of a lower form of the product, to which no way was calculated.", "The layer is crowded, in that its weakest molecule gains 0.6 eV less than a lone one in r²SCAN+rVV10. Any one molecule's loss can relieve that, so a fast loss may only thin the layer."]}}, "loss_by_H₂O": {"equation": "C₄H₉S* + H₂O → BuSH + OH*", "doubts": ["Some of these results are doubtful; see the notes after them."], "note": "In r²SCAN+rVV10 its top is crossed far faster than this, and the rate is set by the escape of what leaves.", "vibrations": "calculated", "notes_on_the_results": {"doubts": ["This is of H₂O's binding. The face has rearranged under the bound molecule, in that 1 of its W–S bonds parted. The binding includes that, and no barrier to it was searched for.", "The layer is crowded, in that its weakest molecule gains 0.6 eV less than a lone one in r²SCAN+rVV10. Any one molecule's loss can relieve that, so a fast loss may only thin the layer."]}}}, "InGaZnO₄": {"form": "a layer of C₄H₉S from BuSH, held by S–Ga bonds, in place of some of the face's OH (BuSH + OH* → C₄H₉S* + H₂O)", "molecules_in_the_cell": 6, "molecules_per_nm2": 5.2, "height_Å": 5.5, "bonds_to_the_face": {"S–Ga": {"for_each_molecule": 0.5, "mean_Å": 2.2}, "S–In": {"for_each_molecule": 0.3, "mean_Å": 2.65}, "S–Zn": {"for_each_molecule": 0.7, "mean_Å": 2.26}}, "share_of_the_face_hidden_from_above": 0.97, "widest_opening_from_above_Å": 1.3, "widest_opening_with_one_missing_Å": 1.9, "face's_protons_left_in_the_cell": {"O–H": 2}, "energy_of_adding_the_first_eV": {"r²SCAN+rVV10": -0.8, "rev-vdW-DF2": -0.75, "optB88-vdW": -0.9, "HSE06-D3(BJ)": -0.96, "spread": "0.21 eV (26%)"}, "loss_by_heat": {"equation": "C₄H₉S* + H* → BuSH", "doubts": ["Some of these results are doubtful; see the notes after them."], "note": "In r²SCAN+rVV10 its top is crossed far faster than this, and the rate is set by the escape of what leaves.", "reaction_energy_with_the_by_product_adsorbed_eV": {"r²SCAN+rVV10": 1.08, "rev-vdW-DF2": 0.99, "optB88-vdW": 0.96, "HSE06-D3(BJ)": 1.24, "spread": "0.28 eV (26%)"}, "reaction_energy_with_the_by_product_in_the_gas_eV": {"r²SCAN+rVV10": 2.04, "rev-vdW-DF2": 1.81, "optB88-vdW": 2.02, "HSE06-D3(BJ)": 2.21, "spread": "0.40 eV (20%)"}, "vibrations": "calculated", "notes_on_the_results": {"doubts": ["The step C₄H₉S* + H* → BuSH uses up a cell's 2 remaining acidic H, so by itself it can take at most 2 of its 6 molecules, and only thins the layer.", "The layer is crowded, in that its weakest molecule gains 0.8 eV less than a lone one in r²SCAN+rVV10. Any one molecule's loss can relieve that, so a fast loss may only thin the layer."]}}}}, "precursor_on_a_full_layer": {"W(110)": {"note": "These take the layer as given, though r²SCAN+rVV10 doesn't show it to stay at 150 or 250 or 350 °C.", "cell": "1.48 nm², with 210 atoms in the slab and its layer, 2×2 k-points and a cutoff of 510 eV", "whole_molecule": {"held_by": "no bond or hydrogen bond, going by distances", "shortest_distances_Å": {"its H to an inhibitor's H": 2.23}, "height_of_its_Hf_above_the_undisturbed_layer's_highest_heavy_atom_Å": 4.3, "bader_charge_of_the_bound_molecule_e": 0.01, "binding_energy_eV": {"r²SCAN+rVV10": -0.49, "optB88-vdW": -0.67}, "vibrations": "estimated", "desorption": {"log10_rate_constant_per_second": {"r²SCAN+rVV10": ["at once", "at once", "at once"], "rev-vdW-DF2": ["at once", "at once", "at once"], "optB88-vdW": [12.4, "at once", "at once"]}}}}, "InGaZnO₄": {"note": "These take the layer as given, though r²SCAN+rVV10 doesn't show it to stay at 350 °C.", "cell": "1.16 nm², with 177 atoms in the slab and its layer, 1×1 k-points and a cutoff of 540 eV", "not_searched": ["The clean face's reaction Hf(NMe₂)₄ → Hf(NMe₂)₃* + NMe₂* wasn't searched here."], "whole_molecule": {"held_by": "no bond or hydrogen bond, going by distances", "shortest_distances_Å": {"its Hf to an inhibitor's H": 3.23}, "height_of_its_Hf_above_the_undisturbed_layer's_highest_heavy_atom_Å": 2.1, "bader_charge_of_the_bound_molecule_e": 0.02, "binding_energy_eV": {"r²SCAN+rVV10": -0.72, "rev-vdW-DF2": -0.66, "optB88-vdW": -1.03, "HSE06-D3(BJ)": -0.73, "spread": "0.37 eV (51%)"}, "vibrations": "estimated", "desorption": {"log10_rate_constant_per_second": {"r²SCAN+rVV10": [11.9, "at once", "at once"], "rev-vdW-DF2": [12.5, "at once", "at once"], "optB88-vdW": [8.2, 10.3, 11.7], "HSE06-D3(BJ)": [11.7, "at once", "at once"], "spread": [4.3, null, null]}}}}}, "precursor_on_a_layer_with_one_molecule_missing": {"W(110)": {"note": "These take the layer as given, though r²SCAN+rVV10 doesn't show it to stay at 150 or 250 or 350 °C.", "cell": "1.48 nm², with 196 atoms in the slab and its layer, 2×2 k-points and a cutoff of 510 eV", "whole_molecule": {"held_by": "no bond or hydrogen bond, going by distances", "shortest_distances_Å": {"its N to an inhibitor's H": 2.6}, "height_of_its_Hf_above_the_undisturbed_layer's_highest_heavy_atom_Å": 3.1, "bader_charge_of_the_bound_molecule_e": 0.01, "binding_energy_eV": {"r²SCAN+rVV10": -0.66, "rev-vdW-DF2": -0.57, "optB88-vdW": -0.87, "spread": "0.30 eV (45%)"}, "vibrations": "estimated", "desorption": {"log10_rate_constant_per_second": {"r²SCAN+rVV10": [12.6, "at once", "at once"], "rev-vdW-DF2": ["at once", "at once", "at once"], "optB88-vdW": [10.1, 11.8, 13.0]}}}, "fastest_reaction_by_r²SCAN+rVV10_at_250_C": {"equation": "Hf(NMe₂)₄ → C₈H₂₃HfN₄* + H*, by C–H scission", "doubts": ["Its way in between the inhibitors wasn't followed all the way from the gas, and may have a higher point.", "Some of these results are doubtful; see the notes after them."], "sort": "scission of one of its C–H bonds", "lengths_at_its_top_Å": {"C–H, parting": 1.94}, "reaction_energy_eV": {"r²SCAN+rVV10": 0.34, "rev-vdW-DF2": 0.52, "optB88-vdW": 0.22, "spread": "0.30 eV (88%)"}, "vibrations": "estimated", "log10_prefactor_per_second_at_250_C": 8.5, "notes_on_the_results": {"doubts": ["Its saddle wasn't followed down to the reactants and the products.", "Its product has a HfC₈H₂₃N₄ with no bond to the face or the layer. Whether that would stay wasn't calculated.", "The search met a form of the layer that lies 0.20 eV below the one that it was given, and its energies count from that."]}}, "notes_on_the_results": {"doubts": ["The search met a form of the layer that lies 0.20 eV below the one that it was given, and its energies count from that."]}}, "InGaZnO₄": {"note": "These take the layer as given, though r²SCAN+rVV10 doesn't show it to stay at 350 °C.", "cell": "1.16 nm², with 165 atoms in the slab and its layer, 1×1 k-points and a cutoff of 540 eV", "not_searched": ["The clean face's reaction Hf(NMe₂)₄ → Hf(NMe₂)₃* + NMe₂* wasn't searched here."], "whole_molecule": {"held_by": "no bond or hydrogen bond, going by distances", "shortest_distances_Å": {"its Hf to an inhibitor's H": 3.17}, "height_of_its_Hf_above_the_undisturbed_layer's_highest_heavy_atom_Å": 1.6, "bader_charge_of_the_bound_molecule_e": 0.02, "binding_energy_eV": {"r²SCAN+rVV10": -0.66, "rev-vdW-DF2": -0.49, "optB88-vdW": -0.9, "HSE06-D3(BJ)": -0.63, "spread": "0.41 eV (62%)"}, "vibrations": "estimated", "desorption": {"log10_rate_constant_per_second": {"r²SCAN+rVV10": [12.5, "at once", "at once"], "rev-vdW-DF2": ["at once", "at once", "at once"], "optB88-vdW": [9.7, 11.5, 12.7], "HSE06-D3(BJ)": [12.9, "at once", "at once"]}}}, "fastest_reaction_by_r²SCAN+rVV10_at_250_C": {"equation": "O–H* + Hf(NMe₂)₄ → O–Hf(NMe₂)₃* + HNMe₂", "doubts": ["Some of these results are doubtful; see the notes after them."], "sort": "exchange of its NMe₂ with the face's O–H", "lengths_at_its_top_Å": {"O–H, parting": 1.18, "H–N, forming": 1.34, "Hf–O, forming": 2.21}, "reaction_energy_with_the_by_product_in_the_gas_eV": {"r²SCAN+rVV10": -0.07, "rev-vdW-DF2": 0.04, "optB88-vdW": -0.32, "HSE06-D3(BJ)": -0.01, "spread": "0.36 eV"}, "desorption_barrier_of_the_by_product_eV": "The products lie under 0.1 eV higher apart than where the path ended, which may be a strained state.", "vibrations": "calculated and estimated", "log10_prefactor_per_second_at_250_C": 10.0, "notes_on_the_results": {"doubts": ["Its saddle wasn't followed down to the reactants and the products.", "The search drew one of the face's own O atoms 2.8 Å up, and the energies include that. No barrier to that was calculated.", "The search drew one of the face's own O atoms 3.0 Å up in the products, and the energies include that. No barrier to that was calculated.", "Other bonds changed too, or an inhibitor was pushed up, and the energies include that."]}}}}, "comparison": {"about": "These are calculated steps on ideal slabs, and no forecast of whether or where a film grows, even where the methods agree. A rule that we built on such steps called 22 of 50 published cases of selective deposition rightly (44%), where always saying “no selectivity” gets 25. What follows comes from the same states as the rates above. The precursor's uptake is how often an empty site gains it for at least a second. Where the bound molecule stays that long, every collision is assumed to count, less any that a calculated saddle before that state turns back. Otherwise it's the collisions times the chance of its likeliest reaction that leaves its central atom there. It has a range where a product can fall back or carry that atom off, or where the whole molecule, if it ignored its neighbours, would fill most sites but leaves within a second, as the further step that uses that state up takes a second or no time. Where r²SCAN+rVV10 has a by-product leave within that second, its calculated exit is the further step, and gives no range. By our own criterion the inhibitor stays where a lone molecule takes the layer's form within 100 s at 100 Pa, and then can't return to the gas within a second. A form that loses an H to a metal, or an acidic one to a bare metallic nitride's N or a metal's adsorbed O (whose hop to the metal is assumed), stays instead unless it's over 0.2 eV uphill in free energy, with that H adsorbed or gone as H₂ at 0.1 Pa, and always where we lack the H's energy. The layer is then taken to be complete, unless heat removes one of its molecules, or takes one over the top of a scission on a metal (other than a β hydrogen's), within a second, which may only thin it, and the precursor then has no rate. Nor has it where a form that wouldn't last crosses such a top, or loses one of two fragments other than H, sooner than it returns to the gas. Otherwise, where no form stays the surface is taken to be clean, though a few molecules may still break there, and where only another form does, whose layer wasn't calculated, the precursor has no rate. A layer is full by our own cut-off on what a further molecule gains, and a missing molecule's site is as it was before the inhibitor came. Further bonds, cross-links and reactions of a molecule's leftover ligands are left out, and only a few sorts of loss were searched. A form that has given off a by-product is assumed not to return, though on a hydroxylated oxide it might, by taking a neighbouring OH's proton.", "the_inhibitor's_fate": {"W(110)": {"r²SCAN+rVV10": ["thins or decomposes", "thins or decomposes", "thins or decomposes"], "rev-vdW-DF2": ["thins or decomposes", "thins or decomposes", "thins or decomposes"], "optB88-vdW": ["thins or decomposes", "thins or decomposes", "thins or decomposes"]}, "InGaZnO₄": {"r²SCAN+rVV10": ["stays", "stays", "is thinned by heat"], "rev-vdW-DF2": ["stays", "is thinned by heat", "is thinned by heat"], "optB88-vdW": ["stays", "is thinned by heat", "is thinned by heat"], "HSE06-D3(BJ)": ["stays", "stays", "is thinned by heat"], "ωB97M-V": ["stays", "stays", "is thinned by heat"]}}, "log10_of_the_precursor's_uptake_on_W(110)_over_that_on_InGaZnO₄": {"without the inhibitor": {"r²SCAN+rVV10": [0.0, 0.0, 0.0], "rev-vdW-DF2": [0.0, 0.0, 0.0], "optB88-vdW": [0.0, 0.0, 0.0], "spread": [0.0, 0.0, 0.0]}}, "at_250_C": {"without the inhibitor": "By r²SCAN+rVV10, on W(110) the precursor binds by 4.0 eV and stays, and is assumed to be taken up at every collision, which is an upper limit, as any barrier on its way in is left out. On InGaZnO₄ the precursor binds by 2.8 eV and stays, and is assumed to be taken up at every collision, which is an upper limit, as any barrier on its way in is left out. Its calculated uptake is within tenfold on the two by all 3 methods. It's over 1 s⁻¹ on both by all 3 methods."}}, "run_times": {"about": "Measured hours of all the calculations that this pair draws on, most of which other records share. A card is a GPU.", "programs": ["dft", "dft", "PET-MAD-S 1.6.0", "dft-python", "simple-dftd3 1.7"], "r²SCAN+rVV10": {"core_hours": 2095.14}, "rev-vdW-DF2": {"core_hours": 260.41}, "optB88-vdW": {"core_hours": 279.27}, "HSE06-D3(BJ)": {"core_hours": 102.56, "card_hours": 0.01}, "ωB97M-V": {"core_hours": 70.49, "card_hours": 0.01}, "searches, and other runs": {"core_hours": 865.54, "card_hours": 0.35}}}